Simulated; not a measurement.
{"formula": "TiAu2Zn3", "space_group": "C2/m", "property": "plasma frequency and Fermi velocity", "method": {"name": "r²SCAN", "program": "The DFT code and BoltzTraP2 26.3.1", "known_error": "In our tests on 28 metals, its plasma frequencies missed the measured ones by 13% in the median and were mostly too high, most of all in the magnets Fe and FeSn, at 1.7 and 2.6 times the measured."}, "notes": ["BoltzTraP2 interpolated the bands from 1100 irreducible k-points. The sums over the Fermi surface are at 300 K, without spin–orbit coupling. The plasma frequency is Drude's, unscreened. All electrons are taken to have one mean free path λ, which isn't calculated. Correlations that make electrons heavier are left out.", "These are the figures of the magnetic order that is given, and can change much with that order.", "The remaining notes are on the crystal's structure and ground state.", "r²SCAN can give a metal moments that are too large, or that the real one lacks, and can choose the wrong order."], "values": {"plasma_frequency_eV": 3.25, "rms_fermi_velocity_1e5_m_per_s": 4.36, "resistivity_times_mean_free_path_1e-16_ohm_m2": 21.7, "lowest_plasma_frequency_eV": 1.91, "highest_plasma_frequency_eV": 4.46, "resistivity_times_mean_free_path_along_best_axis_1e-16_ohm_m2": 11.6, "resistivity_times_mean_free_path_along_worst_axis_1e-16_ohm_m2": 57.8}, "structure": {"cell": {"a": 13.247, "b": 4.256, "c": 8.371, "beta": 125.08}, "sites": [["Ti", "4i", 0.1096, 0, 0.0205], ["Au", "4i", 0.2083, 0, 0.7617], ["Au", "4i", 0.4317, 0, 0.7948], ["Zn", "4i", 0.0388, 0, 0.3789], ["Zn", "4i", 0.2768, 0, 0.4197], ["Zn", "4i", 0.3627, 0, 0.1657]], "relaxed_in": "r²SCAN", "starting_structure": "a calculated one from the Alexandria database"}, "ground_state": {"method": "r²SCAN", "program": "dft", "energy_above_hull_meV_per_atom": 37, "magnetic_order": "antiferromagnetic"}, "notes_on_the_results": {"notes": ["The plasma frequency is 4.46 eV along b, 2.84 at 2° from a and 1.91 at 2° from the normal to the ab plane, with a root mean square of 3.25. On their own k-mesh, these sums have 0.34 states per eV and atom at the Fermi level.", "The resistivity times λ is 11.6 × 10⁻¹⁶ Ω m² along b, 28.7 at 3° from a and 57.8 at 3° from the normal to the ab plane, with a harmonic mean of 21.7."]}, "run_times": {"this_property": ["r²SCAN single point with band energies, 11 runs (24 atoms, 240 k-points, spin-polarised): from 77 s (bands at 59 k-points) to 3.2 min (bands at 320 k-points) on 16 vCPUs, summing to 24 min.", "BoltzTraP2, band interpolation and Boltzmann transport, 4 runs (24 atoms): from 4 s (24 bands, 59 irreducible k-points) to 8 s (26 bands, 1,100 irreducible k-points) on 4 vCPUs (Intel Xeon), summing to 22 s.", "Together these used 6.5 vCPU-hours."]}}